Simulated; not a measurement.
{"formula": "Ba2Zn2As3", "space_group": "C2/m", "property": "spin–orbit splittings at the band edges", "method": {"name": "r²SCAN with spin–orbit coupling", "program": "dft", "known_error": "In our tests on 11 semiconductors with no atom heavier than tellurium, r²SCAN's split-off energies were typically 5% under the measured ones (in Carrier and Wei, arXiv:cond-mat/0403409), while its gaps are usually too narrow, and its spin splittings have had only one test against measurement (Sakano et al., arXiv:1205.3005)."}, "notes": ["The bands, and so the gap, were made self-consistent with spin–orbit coupling, with no atom moved.", "The crystal has an inversion, which with time reversal keeps every level twofold, so no band's spins are split.", "Coordinates of k are in the reciprocal axes of the conventional cell."], "caution": "The crystal's structure or ground state is in some doubt; see the notes after the results.", "values": {"r²SCAN_gap_without_the_coupling_eV": 0.27, "r²SCAN_gap_with_the_coupling_eV": 0.26, "valence_top_at": "near k = (0.33, 0, 0.28)", "conduction_bottom_at": "near k = (0.71, 0, −0.04)", "valence_spin_splitting_meV": 0, "valence_spin_splitting_coefficient_α_eV_Å": 0, "conduction_spin_splitting_meV": 0, "conduction_spin_splitting_coefficient_α_eV_Å": 0}, "structure": {"cell": {"a": 16.971, "b": 4.372, "c": 12.284, "beta": 126.45}, "sites": [["Ba", "4i", 0.108, 0, 0.4484], ["Ba", "4i", 0.2336, 0, 0.8371], ["Zn", "4i", 0.0837, 0, 0.1402], ["Zn", "4i", 0.4633, 0, 0.1865], ["As", "4i", 0.1016, 0, 0.9486], ["As", "4i", 0.3586, 0, 0.721], ["As", "4i", 0.4305, 0, 0.3773]], "relaxed_in": "r²SCAN+rVV10", "starting_structure": "a calculated one, made by putting other elements into a structure from the Materials Project or the Crystallography Open Database and relaxing it with the learned potential PET-OMat"}, "ground_state": {"method": "r²SCAN+rVV10", "program": "dft", "energy_above_hull_meV_per_atom": 22, "magnetic_order": "none"}, "notes_on_the_results": {"notes": ["Without the coupling, neither edge is a threefold level that lies clear of the other bands, so no split-off energy is given.", "The remaining notes are on the crystal's structure and ground state.", "In r²SCAN+rVV10, a gap as narrow as this crystal's is often half the real one, or less."]}, "run_times": {"this_property": ["r²SCAN single point (14 atoms, 36 k-points): 13 s on 4 vCPUs (AMD EPYC).", "r²SCAN single point (14 atoms, 120 k-points): 7 s on 16 vCPUs (AMD EPYC).", "r²SCAN single point with band energies, 2 runs (14 atoms, 81 k-points): 12 s (bands at 45 k-points) and 18 s (bands at 139 k-points) on 16 vCPUs (AMD EPYC).", "r²SCAN single point with band energies (14 atoms, 81 k-points, bands at 11 k-points): 26 s on 4 vCPUs (AMD EPYC).", "r²SCAN+SOC single point with band energies (14 atoms, 48 k-points, with a search for the band edges over many further k-points): 53 s on 16 vCPUs (AMD EPYC).", "Together these used 27 vCPU-minutes."]}}